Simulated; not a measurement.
{"formula": "La2Ir4ZnGa3", "space_group": "P-4m2", "property": "plasma frequency and Fermi velocity", "method": {"name": "r²SCAN", "program": "The DFT code and BoltzTraP2 26.3.1", "known_error": "In our tests on 28 metals, its plasma frequencies missed the measured ones by 13% in the median and were mostly too high, most of all in the magnets Fe and FeSn, at 1.7 and 2.6 times the measured."}, "notes": ["BoltzTraP2 interpolated the bands from 276 irreducible k-points. The sums over the Fermi surface are at 300 K, without spin–orbit coupling. The plasma frequency is Drude's, unscreened. All electrons are taken to have one mean free path λ, which isn't calculated. Correlations that make electrons heavier are left out."], "values": {"plasma_frequency_eV": 3.4, "rms_fermi_velocity_1e5_m_per_s": 4.65, "resistivity_times_mean_free_path_1e-16_ohm_m2": 20.3, "lowest_plasma_frequency_eV": 2.86, "highest_plasma_frequency_eV": 3.65, "resistivity_times_mean_free_path_along_best_axis_1e-16_ohm_m2": 17.5, "resistivity_times_mean_free_path_along_worst_axis_1e-16_ohm_m2": 29.8}, "structure": {"cell": {"a": 4.292, "c": 10.227}, "sites": [["La", "2g", 0, 0.5, 0.2415], ["Ir", "1a", 0, 0, 0], ["Ir", "1b", 0.5, 0.5, 0], ["Ir", "2g", 0, 0.5, 0.6322], ["Zn", "1c", 0.5, 0.5, 0.5], ["Ga", "1d", 0, 0, 0.5], ["Ga", "2g", 0, 0.5, 0.8765]], "relaxed_in": "r²SCAN", "starting_structure": "a calculated one from the Alexandria database"}, "ground_state": {"method": "r²SCAN", "program": "dft", "energy_above_hull_meV_per_atom": 3, "magnetic_order": "none"}, "notes_on_the_results": {"notes": ["The plasma frequency is 3.65 eV in the ab plane and 2.86 along c, with a root mean square of 3.40. On their own k-mesh, these sums have 0.39 states per eV and atom at the Fermi level.", "The resistivity times λ is 17.5 × 10⁻¹⁶ Ω m² in the ab plane and 29.8 along c, with a harmonic mean of 20.3."]}, "run_times": {"this_property": ["r²SCAN single point with band energies (10 atoms, 256 k-points, bands at 50 k-points): 30 s on 4 vCPUs (AMD EPYC).", "r²SCAN single point with band energies, 4 runs (10 atoms, 256 k-points): from 11 s (bands at 126 k-points) to 27 s (bands at 320 k-points) on 16 vCPUs (AMD EPYC), summing to 82 s.", "BoltzTraP2, band interpolation and Boltzmann transport, 3 runs (10 atoms, 9 bands): from 4 s (50 irreducible k-points) to 6 s (276 irreducible k-points) on 4 vCPUs (AMD EPYC), summing to 15 s.", "Together these used 25 vCPU-minutes."]}}